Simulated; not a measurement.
{"formula": "KAgHfTe2Se", "space_group": "P2_1/m", "property": "point defect", "of": {"defect": "Tb on Ag's site"}, "method": {"name": "DD-RSH-CAM supercell at one k-point, with the atoms held where r²SCAN+rVV10 left them after a search in PBEsol, and corrected for its size, with the 4f electrons of Tb held in the core, as many as Tb³⁺ has", "program": "VASP 6.6.1, with our DFT code for the band gap and the permittivities, our DFT code for the step to the valence-band top, and pydefect 0.10.1 for the correction", "known_error": "This sort of defect wasn't checked systematically, but donors' levels deeper than 0.1 eV were 0.4 eV from measured ones on average, and anion vacancies' 0.2 eV; any level at which the 4f shell of Tb gains or loses an electron is missing, and so is any charge that needs one. Any check of this hybrid's levels against measurement, here or in the notes, used r²SCAN's step from the supercell's highest filled level to the valence-band top. None was repeated with the hybrid's own step, which is used here. That step is calculated in our DFT code, and is taken to be the same in VASP."}, "notes": ["The 4f electrons of Tb are held in the core, so any band edge, level or trapping that they would bring is left out.", "Only the nearest neighbours are listed, so longer bonds may be left out.", "The remaining notes are on the crystal's structure and ground state.", "r²SCAN+rVV10 puts Cu's and Ag's filled d levels too high, so such a compound's gap is typically 0.6 to 1.1 eV too narrow, and can close."], "caution": "Some of these results are doubtful; see the notes after them.", "values": {"host_band_gap_eV": 0.79, "stable_charges": [2, 1, 0], "further_charges_may_be_stable": true, "transition_levels": [{"charges": "+2/+1", "above_valence_band_eV": 0.41, "below_conduction_band_eV": 0.39}, {"charges": "+1/0", "above_valence_band_eV": null, "below_conduction_band_eV": null}]}, "structure": {"cell": {"a": 8.557, "b": 4.096, "c": 10.297, "beta": 109.94}, "sites": [["K", "2e", 0.2404, 0.25, 0.2254], ["Ag", "2e", 0.4261, 0.25, 0.8989], ["Hf", "2e", 0.8219, 0.25, 0.3454], ["Te", "2e", 0.4067, 0.25, 0.6268], ["Te", "2e", 0.7803, 0.25, 0.0597], ["Se", "2e", 0.9594, 0.25, 0.627]], "relaxed_in": "r²SCAN+rVV10", "starting_structure": "a calculated one from the Open Quantum Materials Database"}, "ground_state": {"method": "r²SCAN+rVV10", "program": "our DFT code", "energy_above_hull_meV_per_atom": 0, "magnetic_order": "none"}, "notes_on_the_results": {"notes": ["Those differ slightly, which adds to the error of any difference between the runs, and can by itself fail a check.", "Charges from +2 to 0 were calculated, in a supercell of 48 atoms whose images lie 10.9 Å apart. There, at one mean-value k-point, away from Γ, VASP relaxed ten defect structures with PBEsol, and then, with r²SCAN+rVV10, the best at each charge that the defect held. A relaxation stops, often at its first step in the second functional, once it is predicted to gain under 4 meV more in the first or 8 meV in the second, and that gain is counted. One that runs out of steps may have up to 50 meV left. The size correction (after Kumagai and Oba) uses a static permittivity of 9 to 25 by axis, from our DFT code's perturbation theory with r²SCAN. That functional gives this crystal a direct gap of only 0.35 eV, so the permittivity is a rough one, from a coarse k-mesh that avoids the points of high symmetry.", "VASP then ran DD-RSH-CAM on four of the defect's structures and on the perfect cell, with the atoms held. Those are the states that were stable in r²SCAN or might become so, and the hybrid hasn't tested any other charge. The valence-band top is the perfect cell's highest level, moved by DD-RSH-CAM's own step from its k-point to the true top, and the gap of 0.8 eV is DD-RSH-CAM's by our DFT code. These values leave out spin–orbit coupling, which narrows the ground state's gap by 0.04 eV. The step from the perfect cell's highest filled level to the valence-band top is 0.56 eV, by two DD-RSH-CAM runs in our DFT code on r²SCAN+rVV10's structures: the perfect supercell at its one k-point, and the crystal's own cell on a k-mesh. Having only one k-point shifts that level, usually downwards through the exact exchange, and counting the step from it cancels that error. DD-RSH-CAM's share of exact exchange falls from 100% at short range to 12% at long range, which is the inverse of the crystal's electronic permittivity, and is half way between at 0.4 Å. Where a band edge is made of d levels whose shell isn't full, DD-RSH-CAM's gap can be far too wide: by 1 to 3 eV in the monoxides from MnO to NiO (Liu et al., 2020, J. Phys.: Condens. Matter 32, 015502). In our tests it is 0.7 eV too wide in TiO₂, whose shell is empty, and in LiCoO₂, whose cobalt has no moment, it is 6.5 eV where HSE06 gives 4.2.", "As the Fermi level rises through the gap, the defect's charge goes from +2 to +1, then 0. (+2/+1) lies 0.41 eV above the valence-band top and 0.39 eV below the conduction-band bottom. (+1/0) isn't settled: at a charge of 0, a further electron may well be held like the one before it, but this method can't show by how much. It isn't known whether the defect can turn negative.", "Counting from the valence-band top, the study from r²SCAN+rVV10's energies, in HSE06's gap of 0.6 eV, has (+2/+1) at 0.29 eV; (+1/0) not settled. That puts (+2/+1) 0.33 eV below HSE06's conduction-band bottom.", "At a charge of +2, it has 4 Te at 2.87 to 2.93 Å and 2 Ag at 3.05 Å, where Ag had 4 Te at 2.75 to 2.92 Å and 2 Ag at 2.89 Å. At a charge of +1, with one unpaired electron and 75% of the atoms' spin on one Hf and one Tb, it has 4 Te at 2.88 to 2.95 Å, 2 Ag at 3.04 to 3.09 Å and 1 Hf at 3.48 Å, where Ag had 4 Te at 2.75 to 2.92 Å, 2 Ag at 2.89 Å and 1 Hf at 3.37 Å.", "In DD-RSH-CAM some of the charge is in a band at a charge of 0, so that state is left out.", "These further numbers aren't settled. A state at a charge of 0 isn't counted, since some of the charge is in a band. If it is counted, then by DD-RSH-CAM's own states, at +2, +1 and 0, (+1/0) lies 0.22 eV inside the conduction band. The energy of so spread an electron depends on the cell. At its one k-point, the perfect crystal's lowest empty level lies 0.49 eV above the conduction-band bottom, and the electron gains up to 0.20 eV by exchange with itself."]}, "run_times": {"this_property": ["Our DFT code, r²SCAN DFPT permittivity and Born charges with their ground state (12 atoms, 120 k-points, further k-points of its own for the field's response): 3.3 min on 16 vCPUs (Intel Xeon).", "Our DFT code, RPA@r²SCAN dielectric matrix at one q-point with its ground state (12 atoms, 2 k-points, 1,415 empty bands, 150 eV screening cutoff): 65 s on 16 vCPUs (Intel Xeon).", "Our DFT code, DD-RSH-CAM single point, 2 runs (12 atoms, 48 k-points): 3.8 to 6.0 min each on 16 vCPUs (Intel Xeon).", "Our DFT code, DD-RSH-CAM's screened stand-in single point with band energies, 2 runs (12 atoms, 48 k-points): 5.5 min (bands at 5 k-points) and 7.5 min (bands at 3 k-points) on 16 vCPUs (Intel Xeon).", "Our DFT code, r²SCAN single point, 2 runs (12 atoms): 18 s (32 k-points) and 43 s (120 k-points) on 4 vCPUs (Intel Xeon).", "Our DFT code, r²SCAN single point with band energies, 2 runs (12 atoms, 72 k-points): 15 s (bands at 120 k-points) and 21 s (bands at 37 k-points) on 16 vCPUs.", "Our DFT code, r²SCAN single point with band energies (12 atoms, 70 k-points, bands at 4 k-points): 27 s on 4 vCPUs (Intel Xeon).", "Our DFT code, HSE06 single point with band energies, 2 runs (12 atoms, 48 k-points): 6.0 min (bands at 3 k-points) and 6.5 min (bands at 5 k-points) on 16 vCPUs (Intel Xeon).", "Our DFT code, HSE06 single point (12 atoms, 48 k-points): 2.9 min on 16 vCPUs (Intel Xeon).", "Our DFT code, r²SCAN DFPT permittivity and Born charges with their ground state (12 atoms, 30 k-points): 5.8 min on 16 vCPUs (Intel Xeon).", "Our DFT code, r²SCAN DFPT Γ-point phonons with their ground state (12 atoms, 30 k-points): 23 min on 16 vCPUs (Intel Xeon).", "pydefect, finite-size charge corrections, 16 runs: 2 to 4 s each on 4 vCPUs, summing to 45 s.", "Our DFT code, DD-RSH-CAM single point of the perfect supercell for the step to the valence-band top (48 atoms, 1 k-point): 44 s on 16 vCPUs (Intel Xeon).", "Our DFT code, DD-RSH-CAM single point with band edges for the step to the valence-band top (12 atoms, 54 k-points): 49 s on 16 vCPUs (Intel Xeon).", "Its runs, timed or not, include those on the perfect crystal, and the semilocal search for the defect's structures."]}}